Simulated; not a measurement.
{"formula": "MgBeS2", "space_group": "Cm", "property": "phonon spectrum", "method": {"name": "harmonic phonons by finite displacements in r²SCAN", "program": "The DFT code for the forces and phonopy 4.13 for the dynamical matrices, with our own scripts for the force constants, their interpolation and the sums", "known_error": "In our tests of r²SCAN on insulators without moments, the highest optical frequency at Γ, without any longitudinal shift, was typically 1.3% from the measured one (91 crystals) and the entropy at 298 K 1.2% (62), with nine in ten within about 6 and 4%, but one soft polar mode was 30% too low. Those tests had phonopy's usual interpolation, and not this one, which hasn't been tested against measurement. It's least sure for the softest sound waves, which it can make too stiff or too soft, and so for the displacements, above all in layers, chains or molecules."}, "notes": ["The force constants are from frozen waves at 12 distinct wavevectors, on a superlattice that is at least 13 Å across.", "The LO–TO splitting is from Born charges and ε∞ found by perturbation theory with r²SCAN.", "The optical frequencies at Γ are without the shift of the longitudinal modes.", "The sums over the modes are given whether or not the crystal survives to each temperature, and leave out anharmonicity and thermal expansion.", "An instability between the calculated wavevectors could be missed, as could a weak one to a uniform strain.", "The Debye temperature is that of a Debye spectrum with the same mean frequency, and can lie far from the usual one, which rests on the sound waves.", "Wavevectors q are in the reciprocal axes of the conventional cell.", "The remaining notes are on the crystal's structure and ground state.", "The gap in r²SCAN is typically 20 to 30% too narrow, by our tests."], "values": {"has_imaginary_modes": false, "highest_frequency_cm-1": 601, "optical_frequencies_at_gamma_cm-1": [94, 117, 151, 180, 192, 207, 290, 298, 328, 349, 352, 356, 362, 381, 382, 404, 422, 488, 524, 541, 550], "highest_longitudinal_frequency_at_gamma_cm-1": 601, "frequencies_at_zone_boundary_cm-1": {"q = (1, 0, 0)": [75, 85, 86, 91, 122, 125, 157, 185, 215, 231, 332, 336, 349, 351, 352, 367, 380, 391, 398, 428, 522, 537, 575, 580], "q = (0, 0, 1/2)": [76, 96, 103, 104, 139, 183, 186, 188, 212, 228, 267, 331, 347, 349, 352, 359, 399, 401, 420, 425, 488, 519, 561, 593], "q = (1, 0, 1/2)": [78, 103, 118, 121, 132, 162, 181, 182, 240, 247, 266, 267, 349, 352, 355, 369, 395, 396, 410, 426, 524, 528, 568, 585], "q = (1/2, 1/2, 1/2)": [104, 121, 133, 155, 161, 182, 220, 234, 283, 290, 317, 320, 347, 357, 371, 373, 374, 383, 427, 443, 486, 497, 537, 554], "q = (1/2, 1/2, 0)": [114, 139, 164, 178, 185, 198, 230, 238, 268, 279, 288, 308, 343, 356, 366, 375, 383, 391, 426, 442, 480, 488, 536, 540]}, "dispersion_cm-1": {"(ζ, 0, 0)": {"ζ = 0": [0, 0, 0, 94, 117, 151, 180, 192, 210, 291, 300, 328, 349, 352, 359, 365, 381, 399, 404, 422, 520, 526, 548, 593], "ζ = 1/4*": [24, 27, 56, 94, 115, 147, 180, 181, 206, 298, 305, 322, 349, 353, 356, 366, 383, 398, 403, 424, 519, 527, 551, 592], "ζ = 1/2*": [46, 53, 92, 102, 114, 139, 156, 184, 195, 293, 314, 322, 350, 353, 353, 366, 383, 395, 401, 427, 519, 531, 558, 589], "ζ = 3/4*": [65, 74, 89, 98, 130, 131, 151, 185, 193, 261, 327, 332, 350, 352, 353, 367, 382, 392, 399, 428, 521, 535, 568, 584], "ζ = 1": [75, 85, 86, 91, 122, 125, 157, 185, 215, 231, 332, 336, 349, 351, 352, 367, 380, 391, 398, 428, 522, 537, 575, 580]}, "(0, ζ, 0)": {"ζ = 0": [0, 0, 0, 94, 117, 155, 180, 192, 207, 290, 298, 328, 351, 356, 358, 362, 381, 382, 405, 488, 524, 537, 541, 550], "ζ = 1/4*": [65, 104, 137, 153, 158, 181, 199, 223, 237, 289, 294, 307, 349, 354, 365, 373, 378, 380, 419, 471, 495, 516, 531, 536], "ζ = 1/2*": [106, 140, 158, 185, 195, 201, 224, 234, 262, 283, 297, 300, 345, 356, 366, 375, 382, 392, 426, 440, 478, 492, 535, 540], "ζ = 3/4*": [111, 121, 131, 142, 157, 173, 197, 227, 238, 248, 304, 313, 344, 354, 365, 370, 376, 387, 422, 438, 500, 514, 550, 558], "ζ = 1": [75, 85, 86, 91, 122, 125, 157, 185, 215, 231, 332, 336, 349, 351, 352, 367, 380, 391, 398, 428, 522, 537, 575, 580]}, "(0, 0, ζ)": {"ζ = 0": [0, 0, 0, 94, 117, 151, 180, 193, 207, 293, 299, 331, 349, 352, 357, 363, 381, 404, 416, 422, 489, 537, 546, 596], "ζ = 1/8*": [24, 28, 50, 95, 126, 150, 180, 182, 216, 279, 304, 328, 349, 352, 356, 363, 384, 403, 417, 422, 489, 533, 549, 596], "ζ = 1/4*": [46, 54, 97, 98, 139, 146, 174, 182, 226, 255, 296, 328, 349, 352, 352, 362, 391, 403, 421, 421, 489, 527, 554, 595], "ζ = 3/8*": [66, 80, 98, 122, 141, 149, 183, 192, 224, 232, 277, 330, 348, 349, 352, 360, 397, 402, 420, 424, 489, 521, 559, 594], "ζ = 1/2": [76, 96, 103, 104, 139, 183, 186, 188, 212, 228, 267, 331, 347, 349, 352, 359, 399, 401, 420, 425, 488, 519, 561, 593]}}, "density_of_states": {"bin_width_cm-1": 40, "percent_of_modes": [0, 2, 7, 10, 9, 7, 5, 9, 10, 16, 6, 3, 6, 8, 3]}, "mean_frequency_cm-1": 313, "mean_frequency_by_element_cm-1": {"Mg": 274, "Be": 452, "S": 263}, "debye_temperature_of_the_mean_frequency_K": 601, "widest_gap_cm-1": 6, "branch_groups": [{"branches": 12, "range_cm-1": [0, 336], "kinetic_energy_percent": {"S": 69, "Mg": 24}}, {"branches": 12, "range_cm-1": [342, 601], "kinetic_energy_percent": {"Be": 43, "S": 31, "Mg": 26}}], "zero_point_energy_meV_per_atom": 58.2, "vibrational_free_energy_meV_per_atom": {"50 K": 58, "100 K": 57, "200 K": 48, "298 K": 31, "600 K": -59, "1000 K": -236}, "vibrational_entropy_J_per_K_mol_atoms": {"50 K": 1.0, "100 K": 4.4, "200 K": 12.9, "298 K": 20.3, "600 K": 35.9, "1000 K": 48.2}, "isochoric_heat_capacity_J_per_K_mol_atoms": {"50 K": 2.6, "100 K": 8.1, "200 K": 16.5, "298 K": 20.3, "600 K": 23.6, "1000 K": 24.4}, "isochoric_specific_heat_at_298_K_J_per_g_K": 0.833, "mean_on_site_force_constant_N_per_m": {"Mg": 127, "Be": 116, "S": 154}, "rms_displacement_along_one_axis_at_298_K_Å": {"Mg": 0.1, "Be": 0.097, "S": 0.088}, "rms_displacement_along_one_axis_at_0_K_Å": {"Mg": 0.058, "Be": 0.07, "S": 0.05}, "rms_displacement_by_axis_at_298_K_Å": {"Mg": {"a": 0.104, "b": 0.101, "c": 0.096}, "Be": {"a": 0.095, "b": 0.101, "c": 0.096}, "S": {"a": 0.089, "b": 0.089, "c": 0.085}}}, "structure": {"cell": {"a": 12.232, "b": 3.672, "c": 6.567, "beta": 99.01}, "sites": [["Mg", "2a", 0, 0, 0], ["Mg", "2a", 0.2405, 0, 0.7218], ["Be", "2a", 0.4886, 0, 0.478], ["Be", "2a", 0.7478, 0, 0.2447], ["S", "2a", 0.2009, 0, 0.0758], ["S", "2a", 0.4408, 0, 0.772], ["S", "2a", 0.6644, 0, 0.5063], ["S", "2a", 0.9237, 0, 0.3229]], "relaxed_in": "r²SCAN", "starting_structure": "a calculated one from the Alexandria database"}, "ground_state": {"method": "r²SCAN", "program": "dft", "energy_above_hull_meV_per_atom": 82, "magnetic_order": "none"}, "notes_on_the_results": {"notes": ["For the interpolation, each force constant, apart from the dipoles' part, which is summed by Ewald's method, is shared among its pair's periodic images, with weights that fall as the seventh power of their distance, and the shares are then adjusted to meet Born and Huang's conditions of rotational invariance and zero stress. That leaves the modes at the superlattice's own wavevectors as they were calculated.", "The zone's boundary is listed only where a wave doubles the cell. The softest mode there has 58% of its kinetic energy on S and 38% on Mg, and moves the atoms mostly along b.", "The dispersion's lines are in the reciprocal axes of the conventional cell, and run from Γ up to the wave that doubles the primitive cell. A point with * is interpolated, which is least sure for the lowest branches, and can make a real mode imaginary, or an imaginary one real. At ζ = 0 the longitudinal modes have their shift for that direction."]}, "run_times": {"this_property": ["r²SCAN single point, 155 runs: from 6 s (8 atoms, 72 k-points) to 41 s (24 atoms, 24 k-points) on 4 vCPUs, summing to 45 min.", "r²SCAN single point, 84 runs (48 atoms, 12 k-points): 8 to 17 s each on 16 vCPUs, summing to 19 min.", "r²SCAN DFPT permittivity and Born charges with their ground state (8 atoms, 72 k-points, further k-points of its own for the field's response): 8 s on 16 vCPUs (AMD EPYC).", "phonopy, phonon spectrum and thermal properties from given force constants (8 atoms): 3 s on 4 vCPUs (AMD EPYC).", "phonopy, phonon spectrum and thermal properties from given force constants (8 atoms): 19 s on 1 vCPU (Intel Xeon).", "phonopy, phonon density of states from given force constants (8 atoms): 8 s on 1 vCPU (Intel Xeon).", "phonopy, phonon dispersion from given force constants (8 atoms): 1 s on 1 vCPU (Intel Xeon).", "Together these used 8.0 vCPU-hours."]}}